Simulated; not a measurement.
{"formula": "Sc2Zr4Al3N3", "space_group": "C2/c", "property": "orbital make-up of the electronic states", "method": {"name": "r²SCAN, with Löwdin's projections of the states", "program": "our DFT code", "known_error": "In our tests on 61 crystals, our DFT code and VASP agreed within 0.05 eV on a centre and 1 point on a share nine times in ten, but another choice of orbitals often changes a share by 10 to 60% of itself, and typically moves a centre by 0.1 eV, or by 0.3 for an early metal's d and 0.7 for a metal's p."}, "notes": ["Our DFT code projects the states on free atoms' orbitals, made orthogonal by Löwdin's method, and our own script averages over energy, so counts and shares are approximate.", "A shell's centre is the mean energy of the middle 80% of its filled states, over all its element's atoms, and its marks are the means around their 10% and 90% points. Its count includes its share of the bonds, so a formally empty shell has one too.", "What a shell has below the lowest energy that is counted, as in the 2s bands of N, O and F, is left out, so its count can be short.", "Energies are from the Fermi level, and states are counted down to −12 eV. A shell may have gaps between its marks, so its centre is a mean and needn't be a level. Weight in a distant band can pull a mark far out, and the centre too.", "Densities of states are of both spins, and are converged to about 5%, except beside narrow peaks and in dips. Those at the Fermi level are averaged over about 0.1 eV, so beside a steep edge they take in its tail.", "The rest of the states lies in shells that aren't named, such as most elements' outer s, or in no orbital, as between the atoms. Most metals' empty p shells aren't projected on, so their neighbours' counts and shares take in part of that weight.", "The d shell of Sc is wide enough to take in part of the neighbours' states, so its weight in the filled states and at the Fermi level can be too high."], "values": {"filled_shells": {"Sc 3d": {"electrons_per_atom": 1.7, "centre_eV": -2.36, "lower_mark_eV": -5.4, "upper_mark_eV": -0.4}, "Zr 4d": {"electrons_per_atom": 2.8, "centre_eV": -2.64, "lower_mark_eV": -5.5, "upper_mark_eV": -0.6}, "Al 3p": {"electrons_per_atom": 2.3, "centre_eV": -2.25, "lower_mark_eV": -5.8, "upper_mark_eV": -0.8}, "N 2p": {"electrons_per_atom": 4.1, "centre_eV": -4.9, "lower_mark_eV": -5.9, "upper_mark_eV": -3.9}}, "states_at_the_fermi_level_per_eV_per_atom": 0.28, "mean_states_per_eV_per_atom_in_ranges_from_the_fermi_level": {"−1.5 to 0 eV": 0.54, "−0.3 to 0 eV": 0.31, "0 to 0.3 eV": 0.36, "0 to 1.5 eV": 0.41}, "shares_at_the_fermi_level_percent": {"Zr 4d": 52, "Sc 3d": 22, "Al 3p": 14, "N 2p": 3, "the rest": 9}, "states_at_the_fermi_level_per_eV_per_atom_of_its_element": {"Sc 3d": 0.38, "Zr 4d": 0.44, "Al 3p": 0.16, "N 2p": 0.031}}, "structure": {"cell": {"a": 9.741, "b": 5.625, "c": 14.699, "beta": 102.75}, "sites": [["Sc", "8f", 0.054, 0.0826, 0.9145], ["Zr", "8f", 0.1121, 0.4156, 0.0865], ["Zr", "8f", 0.2218, 0.4173, 0.4135], ["Al", "4e", 0, 0.5781, 0.25], ["Al", "8f", 0.1698, 0.0865, 0.2503], ["N", "4c", 0.25, 0.25, 0], ["N", "8f", 0.0829, 0.2486, 0.5]], "relaxed_in": "r²SCAN", "starting_structure": "a calculated one from the Open Quantum Materials Database"}, "ground_state": {"method": "r²SCAN", "program": "our DFT code", "energy_above_hull_meV_per_atom": 121, "magnetic_order": "none"}, "notes_on_the_results": {"notes": ["Within 1.5 eV of the Fermi level the density of states, per eV and atom and averaged over about 0.1 eV, is highest (1.02) at −1.10 eV. It stays above half of that from −1.93 to −0.78 eV, which reaches beyond those 1.5 eV. Within 1.5 eV of the Fermi level it is lowest (0.24) at −0.40 eV."]}, "run_times": {"this_property": ["Our DFT code, r²SCAN single point with density of states (24 atoms, 192 k-points, 980-point k-mesh for the density of states): 2.3 min on 16 vCPUs (Intel Xeon)."]}}